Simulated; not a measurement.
{"formula": "BiHfSbO6", "space_group": "P-31c", "property": "surface energy and band edges", "of": {"face": "(1 0 -1 0)", "termination": "half a plane of Bi2O4, with HfSb at 1.56 Å beneath it as cut"}, "method": {"name": "r²SCAN on a slab, with HSE06 for the band edges that are marked so", "program": "dft", "known_error": "In our tests on ten faces, ionisation energies were on average 0.4 eV off in HSE06 and 0.8 in r²SCAN, and up to 1.1 and 1.7 too low (MgO), and seven faces' affinities 0.3 and 0.4 eV off on average, and up to 0.9 and 1.2; the surface energy is untested."}, "notes": ["The cut leaves half of one plane on each side, and a face that ends in a whole plane can have very different values.", "The cut breaks 7.5 Bi–O (2.40 Å), 3.8 Hf–O (2.09 Å) and 3.8 Sb–O (1.99 Å) bonds per nm², for the two new faces together.", "The slab is bare and stoichiometric. A learned potential (PET-OMat) chose its cut and starting positions, from which r²SCAN relaxed it, with its middle held. A reconstruction may have been missed.", "The remaining notes are on the crystal's structure and ground state.", "With spin–orbit coupling a gap in r²SCAN is usually too narrow, so it needn't be nearer the real one than the gap without."], "structure": {"cell": {"a": 5.406, "c": 9.839}, "sites": [["Bi", "2b", 0, 0, 0], ["Hf", "2c", "1/3", "2/3", 0.25], ["Sb", "2d", "2/3", "1/3", 0.25], ["O", "12i", 0.0133, 0.3714, 0.6392]], "relaxed_in": "r²SCAN", "starting_structure": "a calculated one from the Alexandria database", "slab": {"atoms": 90, "thickness_A": 23.4, "surface_cell": {"a": 5.41, "b": 9.84, "gamma": 90.0}}}, "values": {"surface_energy_J_per_m2": 1.24, "ionisation_energy_eV": 6.06, "electron_affinity_eV": 3.34, "ionisation_energy_hse06_eV": 6.55, "electron_affinity_hse06_eV": 3.06, "gap_at_face_eV": 2.72, "tensile_surface_stress_averaged_over_directions_N_per_m": -0.2, "outer_atoms_move_out_from_slab_middle_A": {"O": {"least": -0.17, "greatest": 0.02}, "Bi": -0.18}}, "ground_state": {"method": "r²SCAN", "program": "dft", "energy_above_hull_meV_per_atom": 78, "magnetic_order": "none"}, "notes_on_the_results": {"notes": ["The values leave out spin–orbit coupling, which takes the crystal's gap from 2.72 to 2.41 eV, and can move both band edges.", "Another cut of this face gives 1.27 J/m².", "The remaining notes are on the crystal's structure and ground state.", "Without spin–orbit coupling, a wide gap in r²SCAN of an oxide of Bi is typically within about 10% of the measured edge of absorption."]}, "run_times": {"this_property": ["The learned potential PET-OMat, first guess at the structure, which DFT may not use (18 atoms): 10 s on 4 vCPUs (AMD EPYC).", "The learned potential PET-OMat, screening and relaxations of candidate slabs, 3 runs (at most 128 atoms): from 78 s (1 face) to 9.2 min (13 faces) on 16 vCPUs, summing to 13 min.", "r²SCAN relaxation in a fixed cell, 8 runs (6 k-points, cell with vacuum): from 18 s (54 atoms, 8 steps) to 2.2 min (108 atoms, 6 steps) on 16 vCPUs, summing to 10 min.", "r²SCAN single point, 13 runs: from 12 s (54 atoms, 6 k-points, cell with vacuum) to 2.4 min (108 atoms, 8 k-points, cell with vacuum) on 16 vCPUs, summing to 10 min.", "r²SCAN single point, 2 runs (18 atoms): 30 s (64 k-points) and 42 s (72 k-points) on 4 vCPUs (Intel Xeon).", "r²SCAN single point with band energies, 4 runs (bands at 22 k-points, cell with vacuum): from 72 s (90 atoms, 12 k-points) to 3.8 min (108 atoms, 12 k-points) on 16 vCPUs, summing to 11 min.", "r²SCAN single point with band energies, 2 runs (18 atoms, 48 k-points, bands at 1 k-point): 18 s each on 4 vCPUs (Intel Xeon).", "HSE06 single point with band energies (18 atoms, 48 k-points, bands at 1 k-point): 15 s on 16 vCPUs (AMD EPYC).", "HSE06 single point, 4 runs (cell with vacuum): from 2.9 min (72 atoms, 3 k-points) to 3.8 min (72 atoms, 6 k-points) on 16 vCPUs (Intel Xeon), summing to 14 min.", "Together these used 16 vCPU-hours.", "These runs were for 4 cuts of its faces together."]}}